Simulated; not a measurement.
{"formula": "BaLa2Se4", "space_group": "I-42d", "property": "lattice thermal conductivity", "of": {"temperature_K": 300}, "method": {"name": "the phonons' Boltzmann equation with three-phonon, four-phonon and isotope scattering, and wave-like tunnelling between branches, on forces from r²SCAN+rVV10", "program": "The DFT code, phono3py 4.13 and FourPhonon 1.3, with our own scripts for the force constants", "known_error": "In our test of r²SCAN near 300 K on 44 crystals that are bonded in three dimensions, it lay typically 13% above single crystals' measured values and 50% above polycrystals', and one in ten was off by a factor of 2."}, "notes": ["The crystal is taken as perfectly ordered, and any mixing of its elements on one kind of site, as in a solid solution, would usually lower the conductivity, and greatly if their masses differ widely.", "The conductivity is a mean over directions, for the perfect lattice as it is at 0 K, whether or not that survives to this temperature.", "The force constants were fitted to the forces in 100 randomly displaced supercells, with Born charges found by perturbation theory with r²SCAN.", "The strongest bonds set the cubic forces' share, which says little of a loosely held atom.", "The carriers' medians are weighted by the heat that each mode carries, and that of the free path needn't be the product of the other two. These medians follow whichever modes still carry the heat, so more scattering can raise them.", "Branches are counted from the lowest at each wavevector.", "The phonons' mesh has 686 wavevectors, and a listed mode's share of the heat is that of all its equivalent wavevectors together. The modes nearest Γ also stand for the longer waves that the mesh misses, so their shares, and those of the lowest frequencies, depend on the mesh.", "Tunnelling between branches is in the conductivity, and is left out of the shares of the heat and of the medians.", "Wavevectors q are in the reciprocal axes of the conventional cell.", "The remaining notes are on the crystal's structure and ground state.", "The gap in r²SCAN+rVV10 is typically 20 to 30% too narrow, by our tests."], "structure": {"cell": {"a": 9.277, "c": 9.211}, "sites": [["Ba", "4a", 0, 0, 0], ["La", "8d", 0.373, 0.25, 0.125], ["Se", "16e", 0.0775, 0.1694, 0.3107]], "relaxed_in": "r²SCAN+rVV10", "starting_structure": "a calculated one from the Materials Project"}, "values": {"conductivity_W_per_m_K": 1.5, "conductivity_by_axis_W_per_m_K": {"a": 1.4, "b": 1.4, "c": 1.5}, "isotopically_pure_conductivity_W_per_m_K": 1.5, "conductivity_in_100_nm_grains_W_per_m_K": 1.2, "conductivity_by_axis_within_one_100_nm_grain_W_per_m_K": {"a": 1.2, "b": 1.2, "c": 1.3}, "frequency_below_which_heat_is_carried_in_100_nm_grains_cm-1": {"50%": 49, "90%": 131}, "percent_of_heat_by_the_lowest_three_branches_in_100_nm_grains": 61, "lattice_thermal_diffusivity_mm2_per_s": 1.0, "isochoric_heat_capacity_MJ_per_m3_K": 1.42, "heat_carriers": {"median_free_path_nm": 13, "median_speed_km_per_s": 2.0, "median_lifetime_ps": 6.0, "percent_of_heat_capacity_that_carries_half_the_heat": 1.5}, "frequency_below_which_heat_is_carried_cm-1": {"50%": 45, "90%": 124}, "percent_of_heat_by_frequency_cm-1": {"0 to 20": 14, "20 to 40": 32, "40 to 60": 20, "60 to 80": 9, "80 to 100": 10, "100 to 120": 4, "120 to 140": 6, "140 to 160": 2, "over 160": 3}, "percent_of_heat_by_branch": {"1": 23, "2": 22, "3": 22, "4": 1, "5": 1, "6": 1, "7 to 42": 28}, "modes_that_carry_the_most_heat": [{"branch": 3, "at": "q = (1/7, 0, 1/7)", "equivalent_wavevectors": 8, "frequency_cm-1": 29, "speed_km_per_s": 3.9, "lifetime_ps": 14, "percent_of_heat": 3.2}, {"branch": 3, "at": "q = (1/7, 0, 0)", "equivalent_wavevectors": 4, "frequency_cm-1": 22, "speed_km_per_s": 4.2, "lifetime_ps": 20, "percent_of_heat": 3.0}, {"branch": 2, "at": "q = (1/7, 0, 0)", "equivalent_wavevectors": 4, "frequency_cm-1": 11, "speed_km_per_s": 2.1, "lifetime_ps": 63, "percent_of_heat": 2.4}, {"branch": 1, "at": "q = (1/7, 0, 0)", "equivalent_wavevectors": 4, "frequency_cm-1": 10, "speed_km_per_s": 1.9, "lifetime_ps": 70, "percent_of_heat": 2.4}, {"branch": 1, "at": "q = (1/7, 0, 1/7)", "equivalent_wavevectors": 8, "frequency_cm-1": 15, "speed_km_per_s": 2.0, "lifetime_ps": 36, "percent_of_heat": 2.2}, {"branch": 3, "at": "q = (1/7, 1/7, 1/7)", "equivalent_wavevectors": 8, "frequency_cm-1": 34, "speed_km_per_s": 3.7, "lifetime_ps": 11, "percent_of_heat": 2.1}, {"branch": 2, "at": "q = (1/7, 0, 1/7)", "equivalent_wavevectors": 8, "frequency_cm-1": 19, "speed_km_per_s": 2.5, "lifetime_ps": 20, "percent_of_heat": 1.9}, {"branch": 3, "at": "q = (2/7, 1/7, 1/7)", "equivalent_wavevectors": 16, "frequency_cm-1": 49, "speed_km_per_s": 3.6, "lifetime_ps": 6.0, "percent_of_heat": 1.8}], "heat_capacity_weighted_anharmonic_linewidth_percent_of_frequency": 1.5, "cubic_forces_at_classical_thermal_displacements_percent_of_harmonic": 16, "four_phonon_percent_of_heat_carrying_phonons_scattering": 6, "tunnelling_percent_of_conductivity": 14}, "ground_state": {"method": "r²SCAN+rVV10", "program": "dft", "energy_above_hull_meV_per_atom": 0, "magnetic_order": "none"}, "notes_on_the_results": {"notes": ["The conductivity would be 6% higher without four-phonon scattering, and 1% higher in the relaxation-time approximation.", "Our own correction for the longest sound waves, which phono3py's mesh samples poorly, gives 9% of the conductivity.", "The grains' walls are taken to scatter every phonon. The conductivity in grains includes 0.20 W/(m K) of tunnelling, which was calculated again with the walls' scattering added to the modes' widths. The values by axis within one grain include tunnelling.", "Tunnelling isn't calculated again for the mean values without four-phonon scattering and with one isotope of each element, but is held at 0.20 W/(m K).", "By the fitted force constants, the lowest optical mode at Γ is 71 cm⁻¹, moving the atoms mostly perpendicular to c, with 41% of its kinetic energy on La, 35% on Ba and 24% on Se; and the lowest mode of the waves that double the cell, at q = (1/2, 0, 1/2), is 47 cm⁻¹, moving the atoms mostly perpendicular to c, with 48% of its kinetic energy on La and 43% on Se. A mode can be low because its atoms are heavy, so these shares needn't show which atom is held most loosely.", "A separate calculation of its harmonic spectrum, by frozen waves, found no imaginary mode at its own wavevectors."]}, "run_times": {"this_property": ["Drawing of randomly displaced supercells: 2 s on 4 vCPUs (AMD EPYC).", "r²SCAN+rVV10 single point, 104 runs: from 9 s (42 atoms, 4 k-points) to 71 s (70 atoms, 12 k-points) on 16 vCPUs (AMD EPYC), summing to 42 min.", "r²SCAN DFPT permittivity and Born charges with their ground state (14 atoms, 32 k-points, further k-points of its own for the field's response): 33 s on 16 vCPUs (AMD EPYC).", "phono3py and FourPhonon, phonon Boltzmann transport with three-phonon scattering and randomly sampled four-phonon processes, after a fit of force constants to given forces (14 atoms, 686 three-phonon q-points): 7.0 min on 16 vCPUs (Intel Xeon).", "Together these used 13 vCPU-hours."]}}